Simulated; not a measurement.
{"formula": "CaAu9Bi2", "space_group": "P6_3/mmc", "property": "plasma frequency and Fermi velocity", "method": {"name": "r²SCAN", "program": "The DFT code and BoltzTraP2 26.3.1", "known_error": "In our tests on 28 metals, its plasma frequencies missed the measured ones by 13% in the median and were mostly too high, most of all in the magnets Fe and FeSn, at 1.7 and 2.6 times the measured."}, "notes": ["BoltzTraP2 interpolated the bands from 4488 irreducible k-points. The sums over the Fermi surface are at 300 K, without spin–orbit coupling. The plasma frequency is Drude's, unscreened. All electrons are taken to have one mean free path λ, which isn't calculated. Correlations that make electrons heavier are left out."], "values": {"plasma_frequency_eV": 3.37, "rms_fermi_velocity_1e5_m_per_s": 5.7, "resistivity_times_mean_free_path_1e-16_ohm_m2": 25.6, "lowest_plasma_frequency_eV": 3.37, "highest_plasma_frequency_eV": 3.39, "resistivity_times_mean_free_path_along_best_axis_1e-16_ohm_m2": 25.2, "resistivity_times_mean_free_path_along_worst_axis_1e-16_ohm_m2": 26.6}, "structure": {"cell": {"a": 5.593, "c": 18.719}, "sites": [["Ca", "2c", "1/3", "2/3", 0.25], ["Au", "2a", 0, 0, 0], ["Au", "2b", 0, 0, 0.25], ["Au", "2d", "1/3", "2/3", 0.75], ["Au", "12k", 0.1676, 0.3352, 0.6265], ["Bi", "4f", "1/3", "2/3", 0.0287]], "relaxed_in": "r²SCAN", "starting_structure": "a calculated one from the Alexandria database"}, "ground_state": {"method": "r²SCAN", "program": "dft", "energy_above_hull_meV_per_atom": 34, "magnetic_order": "none"}, "notes_on_the_results": {"notes": ["The plasma frequency is 3.37 eV in the ab plane and 3.39 along c, with a root mean square of 3.37. On their own k-mesh, these sums have 0.28 states per eV and atom at the Fermi level.", "The resistivity times λ is 25.2 × 10⁻¹⁶ Ω m² in the ab plane and 26.6 along c, with a harmonic mean of 25.6."]}, "run_times": {"this_property": ["r²SCAN single point with band energies, 23 runs (24 atoms, 147 k-points): from 9 s (bands at 24 k-points) to 4.4 min (bands at 320 k-points) on 16 vCPUs, summing to 47 min.", "BoltzTraP2, band interpolation and Boltzmann transport, 6 runs (24 atoms): from 2 s (7 bands, 24 irreducible k-points) to 29 s (7 bands, 1,664 irreducible k-points) on 4 vCPUs, summing to 60 s.", "BoltzTraP2, band interpolation and Boltzmann transport (24 atoms, 7 bands, 4,488 irreducible k-points): 2.5 min on 32 vCPUs (AMD EPYC).", "Together these used 14 vCPU-hours."]}}